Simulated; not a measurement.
{"formula": "In2Te3", "space_group": "Imm2", "property": "relaxed structure and ground state", "method": {"name": "HSEsol", "program": "dft", "in_general": "The crystal is relaxed with density functional theory in a plane-wave PAW code, using HSEsol, a hybrid of PBEsol with a quarter of exact exchange at short range, with spin. DFT starts from a learned potential's guess (PET-MAD or PET-OMat) where that lies near the starting structure, and from the starting structure too where the guess goes far. A few collinear magnetic orders are tried wherever a moment survives, and the relaxation keeps the starting symmetry unless such an order lowers it. All this is at 0 K, for perfectly ordered crystals, without zero-point energy, spin–orbit coupling, a Hubbard U or long-range dispersion forces. Here r²SCAN relaxes each crystal first and searches its magnetic orders. HSEsol then relaxes it again on a coarser k-mesh, and its energy is corrected to the usual mesh by the change that r²SCAN shows between the two. In HSE06, where we tested it, that leaves an error of about 2 meV per atom in an insulator, and up to 20 in a metal. Where both functionals give a crystal no moments and a gap of over 0.15 eV, and r²SCAN shows that the coarser mesh displaces its structure, that is corrected in the same way.", "caveats": ["Spin–orbit coupling, which is left out, may narrow this gap. In our tests on 257 tellurides, pooled over methods from PBE and r²SCAN to hybrids and G₀W₀, it took 0.2 eV off the gap in the median, and up to 0.6.", "HSEsol keeps HSE06's screening length, which HSE06's authors chose partly by its agreement with 13 solids' measured band gaps, and this crystal may have been among them.", "The real crystal is zinc blende with a third of its In sites empty, at random or in a large superstructure. This is a small ordered model of it, in Imm2."]}, "structure": {"cell": {"a": 4.354, "b": 13.097, "c": 6.175}, "sites": [["In", "4d", 0, 0.16, 0], ["Te", "2a", 0, 0, 0.2791], ["Te", "4d", 0, 0.3499, 0.209]], "relaxed_in": "HSEsol", "starting_structure": "a calculated one from the Materials Project", "before_relaxation": {"space_group": "Imm2", "cell": {"a": 4.474, "b": 13.414, "c": 6.449}, "sites": [["In", "4d", 0, 0.1613, 0], ["Te", "2a", 0, 0, 0.2669], ["Te", "4d", 0, 0.3476, 0.2166]]}}, "values": {"volume_Å3_per_atom": 35.21, "density_g_per_cm3": 5.78, "formation_energy_eV_per_atom": -0.397, "band_gap_eV": 0.9, "least_direct_gap_eV": 0.95, "magnetic_order": "none"}, "notes_on_the_results": {"notes": ["Relaxed In₂Te₃: space group Imm2, 5 atoms in the primitive cell, 35.21 Å³ per atom, 5.78 g/cm³", "Neighbours: In has 4 Te (1 at 2.71, 1 at 2.80 and 2 at 2.83 Å) [InTe₄ tetrahedron, angles 101 to 113°]. Te1 has 2 In at 2.71 Å (101° apart). Te2 has 3 In (1 at 2.80 and 2 at 2.83 Å).", "Formation energy: −0.397 eV per atom, from tetragonal In (space group I4/mmm) and trigonal Te (space group P3_121).", "Magnetism: no moments.", "r²SCAN had relaxed the crystal to 37.35 Å³ per atom.", "Band gap (HSEsol): 0.90 eV, indirect, from the zone-boundary point k = (0, 1, 0) to Γ. The least direct gap is 0.95 eV, at Γ. Spin–orbit coupling, which is left out, may narrow this gap. In our tests on 257 tellurides, pooled over methods from PBE and r²SCAN to hybrids and G₀W₀, it took 0.2 eV off the gap in the median, and up to 0.6. On this structure r²SCAN's gap is 0.66 eV, and its least direct gap is 0.72 eV. Here k is in the reciprocal axes of the conventional cell."]}, "run_times": {"this_calculation": ["The learned potential PET-MAD, first guess at the structure, which DFT may not use (5 atoms): 16 s on 4 vCPUs (AMD EPYC).", "r²SCAN single point, 3 runs (5 atoms): from 11 s (288 k-points) to 19 s (48 k-points, spin-polarised) on 4 vCPUs, summing to 46 s.", "r²SCAN relaxation, 2 runs (5 atoms): 25 s (192 k-points, 2 steps) and 60 s (120 k-points, 7 steps) on 4 vCPUs (Intel Xeon).", "HSEsol relaxation (5 atoms, 48 k-points, 7 steps): 8.8 min on 16 vCPUs (Intel Xeon).", "r²SCAN single point with band energies, 2 runs (5 atoms, 135 k-points): 8 s (bands at 15 k-points) and 66 s (bands at 110 k-points) on 4 vCPUs.", "HSEsol single point with band energies (5 atoms, 72 k-points, bands at 3 k-points): 93 s on 16 vCPUs (AMD EPYC).", "Together these used 3.0 vCPU-hours."]}}